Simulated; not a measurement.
{"formula": "Cs2AgVS4", "space_group": "Fddd", "property": "the band gap in the modified Becke–Johnson potential, a semilocal stand-in for a hybrid", "method": {"name": "the mBJ potential, starting from the crystal as relaxed in r²SCAN+rVV10", "program": "VASP 6.6.1", "run_in": "mBJ", "in_general": "Tran and Blaha's potential (2009) is made for gaps. It is self-consistent on the ground state's structure and magnetic order, without spin–orbit coupling. In our tests against measured gaps, it erred by 0.2 eV without bias for 29 common s–p semiconductors, where r²SCAN was 0.55 too low. mBJ averaged 0.7 too low for wide-gap insulators, 0.4 for empty d shells and 1.3 for copper(I). Open d shells can be far off. VASP gives the potential and its levels, and our own scripts find the band edges.", "caveats": ["The authors of mBJ fitted its two parameters to the measured band gaps of 23 solids, and this crystal may have been among them."]}, "values": {"band_gap_in_mBJ_in_eV": 1.75, "excess_of_the_least_direct_gap_over_the_band_gap_in_mBJ_in_eV": 0.14}, "structure": {"origin_choice": 2, "cell": {"a": 5.812, "b": 13.916, "c": 23.981}, "sites": [["Cs", "16g", 0.125, 0.125, 0.4448], ["Ag", "8a", 0.125, 0.125, 0.125], ["V", "8b", 0.125, 0.125, 0.625], ["S", "32h", 0.0799, 0.2823, 0.9283]], "relaxed_in": "r²SCAN+rVV10", "starting_structure": "a measured one from the Crystallography Open Database"}, "notes_on_the_results": {"notes": ["Band gap in mBJ, by VASP, on the structure that r²SCAN+rVV10 gave: 1.75 eV, indirect, from a point near k = (0.52, 0, 0.06) to Γ. The least direct gap is 1.88 eV, at a point near k = (0.51, 0, 0.05). Here k is in the reciprocal axes of the conventional cell.", "The potential's strength c, which follows from the cell's mean of |∇ρ|/ρ, is 1.30. Becke and Johnson's own potential has c = 1.", "Band gap in r²SCAN+rVV10 itself, by our DFT code in the ground state: 1.61 eV, indirect, from a point near k = (0.52, 0, 0.05) to Γ."]}, "run_times": {"this_calculation": ["VASP, mBJ ground state and band-edge search (16 atoms, 20 k-points): 18 min on 16 vCPUs (Intel Xeon)."]}}